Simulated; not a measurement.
{"formula": "Y3Pd7Ga4", "space_group": "C2/m", "property": "electric field gradients and quadrupole couplings", "method": {"name": "r²SCAN", "program": "our DFT code", "known_error": "In our tests on 74 crystals, 83 quadrupole couplings of various elements lay typically 10% from the measured ones, and within 25% four times in five, though small ones can be far off."}, "notes": ["The gradients are for atoms at rest. Vzz is the tensor's principal value of largest size. A coupling is the size of eQVzz/h, for the isotope's tabulated quadrupole moment Q (Stone, IAEA, INDC(NDS)-0833, 2021). A site's number counts its element's sites in the structure's order."], "caution": "Some of these results are doubtful; see the notes after them.", "values": {"sites": {"Y1": {"Vzz_1e21_V_per_m2": -3.95, "asymmetry": 0.6}, "Y2": {"Vzz_1e21_V_per_m2": 1.76, "asymmetry": 0.11}, "Pd1": {"Vzz_1e21_V_per_m2": 9.05, "asymmetry": 0.98, "isotope": "105Pd", "quadrupole_coupling_size_MHz": 144, "highest_NQR_line_MHz": 38.3}, "Pd2": {"Vzz_1e21_V_per_m2": 3.79, "asymmetry": 0.97, "isotope": "105Pd", "quadrupole_coupling_size_MHz": 60.4, "highest_NQR_line_MHz": 16.1}, "Pd3": {"Vzz_1e21_V_per_m2": -5.55, "asymmetry": 0.63, "isotope": "105Pd", "quadrupole_coupling_size_MHz": 88.6, "highest_NQR_line_MHz": 24.9}, "Pd4": {"Vzz_1e21_V_per_m2": -4.08, "asymmetry": 0.22, "isotope": "105Pd", "quadrupole_coupling_size_MHz": 65.1, "highest_NQR_line_MHz": 19.4}, "Ga1": {"Vzz_1e21_V_per_m2": 3.72, "asymmetry": 0.48, "Vzz_axis": "at 65° to its shortest bond (to Pd)", "isotope": "69Ga", "quadrupole_coupling_size_MHz": 15.4, "highest_NQR_line_MHz": 7.98}, "Ga2": {"Vzz_1e21_V_per_m2": -4.05, "asymmetry": 0.24, "Vzz_axis": "towards a neighbouring Pd", "isotope": "69Ga", "quadrupole_coupling_size_MHz": 16.8, "highest_NQR_line_MHz": 8.45}}}, "structure": {"cell": {"a": 15.52, "b": 4.085, "c": 9.575, "beta": 125.17}, "sites": [["Y", "2a", 0, 0, 0], ["Y", "4i", 0.3271, 0, 0.3332], ["Pd", "2c", 0, 0, 0.5], ["Pd", "4i", 0.1633, 0, 0.4253], ["Pd", "4i", 0.3087, 0, 0.9616], ["Pd", "4i", 0.4943, 0, 0.7143], ["Ga", "4i", 0.1135, 0, 0.8356], ["Ga", "4i", 0.3372, 0, 0.729]], "relaxed_in": "r²SCAN", "starting_structure": "a calculated one from the Alexandria database"}, "ground_state": {"method": "r²SCAN", "program": "our DFT code", "energy_above_hull_meV_per_atom": 5, "magnetic_order": "none"}, "notes_on_the_results": {"notes": ["By Löwdin's projections, Ga1's p orbital along the axis of Vzz holds 0.78 electrons, and the two across it 0.81 each on average; Ga2's p orbital along the axis of Vzz holds 0.86 electrons, and the two across it 0.79 each on average. These counts move charge from anions to cations, so they compare only between sites with like neighbours, and to about 0.03 electron. In our tests an imbalance of under 0.2 electron followed the gradient poorly.", "The gradient at Pd1, Pd2, Pd3 and Pd4 is what is left of large parts that cancel. In our repeats of gradients over 0.3 × 10²¹ V/m² that passed our other checks, our DFT code's and VASP's sizes differed by over a quarter at 3 of 36 sites of Pd and 12 of 55 of Pt.", "At Y1, Y2, Pd1, Pd2, Pd3 and Pd4, a coarser mesh of k-points may change the gradient by up to a quarter, or by 0.04 × 10²¹ V/m² where it is small.", "Where the asymmetry is near 1, Vzz's sign and axis say little."]}, "run_times": {"this_property": ["Our DFT code, r²SCAN single point with electric field gradients, 2 runs (14 atoms): 13 s (400 k-points) and 20 s (768 k-points) on 16 vCPUs (AMD EPYC).", "Our DFT code, r²SCAN single point (14 atoms, 400 k-points): 25 s on 16 vCPUs (AMD EPYC).", "Together these used 15 vCPU-minutes."]}}